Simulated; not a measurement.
{"formula": "Li2InAlF6", "space_group": "Imm2", "property": "Bader charges", "method": {"name": "r²SCAN, with Bader's analysis of the density", "program": "our DFT code", "known_error": "In our tests on over 100 crystals, our DFT code's and VASP's mean charges of an element differed by 0.01 e in the median, and by about 0.3 e at most, in perchlorates, where our DFT code's match a calculation with all the electrons."}, "notes": ["A Bader charge is not an oxidation state: in a salt it's usually smaller, and in an alloy it also counts how the atoms share the space.", "Our own script averages the atoms' charges, and gives any maximum of the density on a bond between two like atoms of a non-metal or metalloid to those atoms.", "The remaining notes are on the crystal's structure and ground state.", "The gap of a halide in r²SCAN is typically 25 to 35% too narrow, by our tests."], "structure": {"cell": {"a": 5.709, "b": 7.232, "c": 6.218}, "sites": [["Li", "4d", 0, 0.3041, 0], ["In", "2a", 0, 0, 0.407], ["Al", "2b", 0, 0.5, 0.5], ["F", "2b", 0, 0.5, 0.2091], ["F", "2b", 0, 0.5, 0.7957], ["F", "8e", 0.2243, 0.3228, 0.506]], "relaxed_in": "r²SCAN", "starting_structure": "a calculated one from the Alexandria database"}, "values": {"mean_charges_e": {"Li": 0.91, "In": 0.94, "Al": 2.64, "F": -0.9}, "mean_basin_volumes_Å3": {"Li": 3.0, "In": 27.6, "Al": 3.0, "F": 15.2}}, "ground_state": {"method": "r²SCAN", "program": "our DFT code", "energy_above_hull_meV_per_atom": 57, "magnetic_order": "none"}, "run_times": {"this_property": ["Our DFT code, r²SCAN single point with Bader charges (10 atoms, 288 k-points): 18 s on 4 vCPUs (Intel Xeon)."]}}